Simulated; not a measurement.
{"formula": "Np2VCl8", "space_group": "C2/m", "property": "magnetic ground state among collinear orders", "method": {"name": "r²SCAN+U+rVV10 (U = 1 eV on V)", "program": "dft", "known_error": "On oxides and halides with a U in our tests, it told rightly whether a magnet has a net moment or is an antiferromagnet in 158 of 184, missed measured ordered moments by 0.3 μB on average, and gave an order to 10 of 11 that really have none."}, "notes": ["The moments are spins alone, and a site's is that within a sphere whose radius is about 0.4 of its atom's shortest bond.", "The values with spin–orbit coupling rest on a further run, with no atom moved and the spins started along c. All the others leave it out. A small change in an actinide's spin doesn't show that the coupling matters little.", "A partly filled 5f shell has several states in r²SCAN, and a calculation can end in one that is up to 0.1 eV per atom above the lowest, with another gap and another ranking of the magnetic orders.", "The moments on neptunium are the spins alone, without the orbital moment, which opposes the spin and is usually as large or larger. The real moments on neptunium, and their order, may be quite different, or they may vanish.", "r²SCAN puts the filled 5f levels of neptunium too high and the empty ones too low, so the real gap may be much wider than r²SCAN's, as it was by 1.5 to 2 eV in our tests of three dioxides.", "With spin–orbit coupling a gap in r²SCAN+U+rVV10 is usually too narrow, so it needn't be nearer the real one than the gap without."], "caution": "Some of these results are doubtful; see the notes after them.", "structure": {"cell": {"a": 19.683, "b": 3.904, "c": 7.252, "beta": 94.84}, "sites": [["Np", "4i", 0.3453, 0, 0.6777], ["V", "2a", 0, 0, 0], ["Cl", "4i", 0.1027, 0, 0.5297], ["Cl", "4i", 0.1267, 0, 0.0274], ["Cl", "4i", 0.2608, 0, 0.3111], ["Cl", "4i", 0.4916, 0, 0.777]], "relaxed_in": "r²SCAN+U+rVV10 (U = 1 eV on V)", "starting_structure": "a calculated one from the Alexandria database"}, "values": {"magnetic_order": "ferrimagnetic", "kind_of_order_is_decided_in_this_method": false, "net_moment_μB_per_formula_unit": 5.0, "magnetisation_T": 0.21, "site_moments_μB": {"Np": 3.66, "V": -2.49}, "with_spin_orbit": {"sizes_of_spin_moments_μB": {"Np": 3.53, "V": 2.49}, "net_spin_moment_μB_per_formula_unit": 4.76}, "without_it_on_the_same_k_points": {"sizes_of_spin_moments_μB": {"Np": 3.66, "V": 2.49}, "net_spin_moment_μB_per_formula_unit": 5.0}, "list_of_orders": [{"order": "the ground state's order (spins opposed in none of the Np–Np pairs at 3.91 Å, all of the Np–V pairs at 4.18 Å, none of the Np–Np pairs at 4.78 Å and all of the Np–V pairs at 6.29 Å)", "energy_meV_per_magnetic_atom": -1.4}, {"order": "spins opposed in none of the Np–Np pairs at 3.91 Å, all of the Np–V pairs at 4.18 Å, none of the Np–Np pairs at 4.78 Å and none of the Np–V pairs at 6.29 Å", "energy_meV_per_magnetic_atom": -1.3}, {"order": "spins opposed in none of the Np–Np pairs at 3.91 Å, all of the Np–V pairs at 4.18 Å, all of the Np–Np pairs at 4.78 Å and all of the Np–V pairs at 6.29 Å", "energy_meV_per_magnetic_atom": -1.1}, {"order": "parallel spins", "energy_meV_per_magnetic_atom": 0}, {"order": "spins opposed in all of the Np–Np pairs at 3.91 Å, half of the Np–V pairs at 4.18 Å, half of the Np–Np pairs at 4.78 Å and half of the Np–V pairs at 6.29 Å", "energy_meV_per_magnetic_atom": 3.2}]}, "ground_state": {"method": "r²SCAN+U+rVV10", "program": "dft", "energy_above_hull_meV_per_atom": 51}, "notes_on_the_results": {"notes": ["By their coarse meshes of k-points, the list's energies can be several meV off.", "The magnetic order is undecided, since the lowest states are too close to rank with confidence. One of them has opposed spins and no net moment, and the values are for another. Spins are parallel out to 3.90 Å, and opposed in all of the Np–V pairs at 4.16 Å and in none of the Np–Np pairs at 4.79 Å.", "This is the lowest state found from 18 collinear starts. The list's distances and energies, per Np or V atom, are from rougher runs with fewer k-points, on the structure relaxed from parallel spins. With the two compared states relaxed and with the full k-points, this state lies 1.8 meV per Np or V atom below parallel spins. In the rougher runs, an opposed order at −1.1 meV per Np or V atom has a gap in r²SCAN+U+rVV10 that is 0.09 eV wider than parallel spins'. The list leaves out further states, from −1.0 up."]}}